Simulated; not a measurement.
{"formula": "NaLiNpS3", "space_group": "P2_1/m", "property": "Mössbauer parameters", "of": {"nucleus": "237Np"}, "method": {"name": "r²SCAN", "program": "dft", "known_error": "In our tests its isomer shifts missed 6 measured ones by 6 mm/s on average, of a range of 92."}, "notes": ["The parameters are for atoms at rest. They are calculated with harder PAW data than usual. Velocities are for the γ ray of 59.54 keV. The coupling is eQVzz, for the ground level's tabulated quadrupole moment Q of +3886 mb (Stone, IAEA, INDC(NDS)-0833, 2021).", "The isomer shift is against NpAl₂, from the density at the nucleus by a straight line that is fitted to the measured shifts of 6 sites. So few sites, of which only one is in a metal, make the known error itself unsure. The one of Np(VI) was missed by 16 mm/s when it was left out of the fit. We haven't compared this nucleus's calculated couplings with measured ones.", "Spin–orbit coupling is left out, which can move the gradients at and beside Np. In our tests it moved some heavy elements' by next to nothing, and Bi's in Bi₂Se₃ by over half.", "The gradients are those of the magnetic state, whose order, uneven filling of the orbitals or slight distortion can give a site a gradient or an asymmetry that the structure's symmetry forbids.", "The remaining notes are on the crystal's structure and ground state.", "A partly filled 5f shell has several states in r²SCAN, and a calculation can end in one that is up to 0.1 eV per atom above the lowest, with another gap and another ranking of the magnetic orders.", "The ground state's moments on neptunium are the spins alone, without the orbital moments that spin–orbit coupling brings. The real moments on neptunium, and their order, may be quite different, or they may vanish.", "r²SCAN puts the filled 5f levels of neptunium too high and the empty ones too low, so the real gap may be much wider than r²SCAN's.", "With spin–orbit coupling a gap in r²SCAN is usually too narrow, so it needn't be nearer the real one than the gap without.", "r²SCAN can choose the wrong magnetic order, or give one to a crystal that really has none."], "values": {"sites": {"Np": {"isomer_shift_mm_per_s": -4, "quadrupole_coupling_mm_per_s": null}}}, "structure": {"cell": {"a": 6.891, "b": 4.029, "c": 9.469, "beta": 92.88}, "sites": [["Na", "2e", 0.0895, 0.25, 0.1792], ["Li", "2e", 0.7969, 0.25, 0.4755], ["Np", "2e", 0.4042, 0.25, 0.8146], ["S", "2e", 0.0835, 0.25, 0.6619], ["S", "2e", 0.4506, 0.25, 0.3312], ["S", "2e", 0.7243, 0.25, 0.0083]], "relaxed_in": "r²SCAN", "starting_structure": "a calculated one from the Alexandria database"}, "ground_state": {"method": "r²SCAN", "program": "dft", "energy_above_hull_meV_per_atom": 33, "magnetic_order": "antiferromagnetic"}, "notes_on_the_results": {"notes": ["At Np the calculation gives a quadrupole coupling eQVzz of +22.72 mm/s, from Vzz = +11.6 at 75° to its shortest bond (to S) and η = 0.71, with Vzz in 10²¹ V/m².", "No quadrupole coupling is given as a value, since the f shell may be partly filled, and this calculation can't be relied on for which of its orbitals are filled.", "No hyperfine field is given, since at Np it usually comes mostly from the 5f electrons' orbital moment, which needs spin–orbit coupling."]}, "run_times": {"this_property": ["r²SCAN single point with electric field gradients (24 atoms, 80 k-points, spin-polarised, 800 eV cutoff): 19 min on 16 vCPUs (Intel Xeon)."]}}